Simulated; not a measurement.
{"formula": "CuZnF4", "space_group": "I-4", "property": "magnetic ground state among collinear orders", "method": {"name": "r²SCAN", "program": "dft", "known_error": "On insulators without a U in our tests, it told rightly whether a magnet has a net moment or is an antiferromagnet in 124 of 135, missed measured ordered moments by 0.4 μB on average, and gave an order to 9 of 22 that really have none. Its competing phases and elements may have used any of our builds. Put on one zero, their energies agreed within 0.13 meV per atom in nine of ten, but about one magnetic run in fifty ended in another state."}, "notes": ["The moments are spins alone, and a site's is that within a sphere whose radius is about 0.4 of its atom's shortest bond."], "caution": "Some of these results are doubtful; see the notes after them.", "values": {"magnetic_order": "ferromagnetic", "kind_of_order_is_decided_in_this_method": false, "net_moment_μB_per_formula_unit": 1.0, "magnetisation_T": 0.13, "site_moments_μB": {"Cu": 0.75, "F": 0.06}, "list_of_orders": [{"order": "parallel spins", "energy_meV_per_magnetic_atom": 0}, {"order": "spins opposed in half of the Cu–Cu pairs at 4.86 Å, all at 5.13 Å and none at 5.83 Å", "energy_meV_per_magnetic_atom": 0.4}, {"order": "spins opposed in half of the Cu–Cu pairs at 4.86 Å, all at 5.13 Å and half at 5.83 Å", "energy_meV_per_magnetic_atom": 0.5}, {"order": "spins opposed in half of the Cu–Cu pairs at 4.86 Å, all at 5.13 Å and all at 5.83 Å", "energy_meV_per_magnetic_atom": 0.6}, {"order": "spins opposed in all of the Cu–Cu pairs at 4.86 Å, none at 5.13 Å and none at 5.83 Å", "energy_meV_per_magnetic_atom": 0.8}]}, "structure": {"cell": {"a": 5.832, "c": 5.131}, "sites": [["Cu", "2a", 0, 0, 0], ["Zn", "2c", 0, 0.5, 0.25], ["F", "8g", 0.1501, 0.2836, 0.0276]], "relaxed_in": "r²SCAN", "starting_structure": "a calculated one from the Alexandria database"}, "ground_state": {"method": "r²SCAN", "program": "dft", "energy_above_hull_meV_per_atom": 148}, "notes_on_the_results": {"notes": ["By their coarse meshes of k-points, the list's energies can be several meV off.", "The lowest orders that were compared lie within 1 meV per magnetic atom of each other, so in this method the crystal would order only below about 10 K, if at all, unless other pairs of spins couple more strongly.", "Another structure of this formula, one from the Materials Project in space group C2/c, lies 114 meV per atom below the crystal.", "The magnetic order is undecided, since the lowest states are too close to rank with confidence. One of them has opposed spins and no net moment, and the values are for another.", "This is the lowest state found from seven collinear starts. The list's distances and energies, per Cu, are from rougher runs with fewer k-points, on the structure relaxed from parallel spins. With the full k-points, and relaxed only where that promised a gain, the best other state of short period (spins opposed in half of the pairs at 4.86 Å, all at 5.13 Å and half at 5.83 Å) lies 0.5 meV per Cu higher. An order that turns over less often, as with two layers up and two down, or unevenly, as with one spin in four, lies closer to parallel spins, at +0.4 meV per Cu with the full k-points, but isn't counted as the best other state. In the rougher runs, an opposed order at +0.5 meV per Cu has a gap in r²SCAN that is 0.05 eV wider than parallel spins'. The list leaves out further states, from +0.6 up.", "Without a U, the gap in r²SCAN of a compound with moments on an open d shell can be several times too narrow."]}}